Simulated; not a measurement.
{"material": "amorphous SiO₂/largely crystalline HfO₂ with an oxide layer of 75% Sc and 25% Ta", "family": "dipole layers between amorphous silica and largely crystalline hafnia", "design": {"dopant": "Ta", "codopant": "Sc", "share": 75}, "added_cations_1e14_per_cm2": {"Sc": 5.44, "Ta": 1.81}, "method": "Learned potentials made this structure. NEP89 quenched the two films, and PET-MAD relaxed them, and then, with every mass set to 25 u, melted the middle of the stack at 5000 K, held it at 3200 K for 4.5 ps, cooled it to 1400 K in 9 ps and then to 100 K, and relaxed it. r²SCAN at 500 eV (PAW, Γ point, dipole correction) then relaxed it for up to 12 steps, towards 0.12 eV/Å. Atoms tagged 0 stayed where the potentials put them, and those tagged 2 moved as one body. The undoped stacks' and crystalline oxides' values were calculated beforehand in the DFT code, with the same PAW files. A threshold shift is the vacuum step of a blank, which is the same stack with a layer of HfO₂, less this stack's.", "check_against_measurements": "This method missed its check: for six elements, differences between mean shifts were 0.32 V off, where 0.25 was allowed and predicting no change gives 0.44. That supports a large change's direction, and not its size. The other quantities are unchecked. Measured with Sc alone, in other stacks: −0.05 V for a whole film of its oxide, with fixed charge taken out (Adachi et al., ECS Transactions 11(4), 157, 2007).", "limits": "There is no silicon channel, gate metal or fixed charge, and the layer was put at the interface by hand. The potentials have no explicit long-range electrostatics. PET-MAD's energies favour large dipoles more than r²SCAN's do, so it probably exaggerates differences between layers. The slab's free faces can set its gap. The melt's height is fixed by an assumed volume for each oxide, which the added thickness mostly repeats.", "note": "This is one small glass. Its step scatters from glass to glass by 0.6 to 1.2 V, depending on the layer, so only the mean of many is a prediction. A state's shares are as the DFT code divides it among the atoms, and another division would give other shares.", "zero_of_the_shifts": "The blank only adds HfO₂ to HfO₂, which should shift nothing, yet its vacuum step lies 0.26 ± 0.05 V from that of the stack with no layer, for an unknown cause. So the zero of these shifts is unsure by about that much, and those from the blank were mostly more negative than the measured ones. This layer's mean shift is negative from the blank and positive from the stack with no layer, so the calculation doesn't show which way it moves a threshold.", "threshold_shift_of_all_cells_V": {"mean": -0.131, "standard_error": 0.081, "cells": 126, "mean_from_the_stack_with_no_layer": 0.129}, "r2SCAN": {"vacuum_step_hafnia_less_silica_eV": -0.032, "slab_gap_eV": 4.09, "highest_filled_state_shares": {"O": 0.95, "Si": 0.0, "Hf": 0.04, "Sc": 0.01, "Ta": 0.0}, "lowest_empty_state_shares": {"O": 0.35, "Si": 0.01, "Hf": 0.14, "Sc": 0.1, "Ta": 0.4}, "threshold_shift_V": -0.422, "largest_force_left_eV_per_angstrom": 0.096, "dopants": {"Sc": {"effective_coordination_number": 5.12, "oxygen_bond_angstrom": 2.096, "share_of_its_oxygens_on_Si": 0.27, "share_of_its_oxygens_on_Hf": 0.77}, "Ta": {"effective_coordination_number": 5.46, "oxygen_bond_angstrom": 1.968, "share_of_its_oxygens_on_Si": 0.27, "share_of_its_oxygens_on_Hf": 0.73}}, "Si_O_Si_bridges": 42, "oxygens_on_one_Si": 12, "O_O_bonds": 0}, "structure_from_the_learned_potentials": {"cell_angstrom": [10.5, 10.5, 29.0], "elements": "O O Si Si Si O O O Si O O Si O O Si O Si O Si Si O O O O O Si O Si O O O O Si O Si Si O O Si O O O O Si O O O O O O Si O O Si O O O O O O Si O Si O Si Si O O O Si Si O O O O O O O Hf O O Hf O Hf O Hf Hf O Hf O Hf Hf O O Hf O O O Hf O O O O O O Hf O O Hf O O Hf O O Hf O Hf O Hf O Hf Hf Hf O Hf O Hf O O O Hf O O O O O O O O O Hf O O Hf O Sc O O O O Ta Sc O O Sc Sc O O O Sc O Sc O O O Ta", "tags": "1110001110011001101110100001111000000010001001111010111100111110101110002211112111212211122112112221222112211121111121111221221112121211221111121111111111111111111111", "positions_angstrom": [[7.185, 6.792, 11.428], [9.221, 0.867, 10.655], [0.699, 5.814, 11.198], [5.177, 0.056, 6.893], [10.236, 8.836, 7.279], [8.065, 0.122, 8.592], [2.183, 3.265, 12.923], [3.653, 0.646, 10.252], [5.946, 1.094, 12.535], [1.141, 4.42, 7.672], [4.697, 5.555, 5.712], [0.992, 2.914, 11.831], [7.629, 1.048, 12.937], [2.021, 5.082, 5.308], [1.091, 3.98, 6.106], [1.93, 0.677, 12.968], [5.193, 6.377, 16.558], [6.965, 6.523, 6.856], [9.044, 10.033, 9.723], [4.797, 4.067, 9.334], [1.312, 6.205, 9.717], [5.476, 10.496, 8.456], [8.27, 6.806, 9.238], [4.266, 1.364, 6.494], [8.49, 2.088, 6.863], [3.159, 6.142, 5.838], [2.283, 10.496, 5.522], [5.134, 0.929, 9.716], [2.604, 8.647, 12.721], [1.501, 2.139, 10.481], [5.565, 4.551, 10.679], [9.384, 10.019, 6.483], [2.674, 8.983, 6.036], [4.204, 9.258, 6.613], [2.622, 1.268, 6.506], [8.585, 3.684, 6.519], [8.774, 4.814, 7.7], [2.877, 6.382, 7.425], [2.15, 0.86, 9.727], [6.706, 0.15, 6.287], [2.934, 7.616, 5.154], [1.292, 8.655, 6.868], [1.494, 10.064, 10.515], [8.154, 0.487, 7.014], [1.854, 2.555, 5.928], [8.464, 8.942, 10.748], [3.24, 4.526, 9.255], [6.004, 5.045, 17.023], [6.081, 0.577, 10.991], [9.471, 7.399, 7.086], [6.393, 3.876, 11.894], [7.084, 4.106, 5.928], [6.547, 4.961, 13.064], [8.707, 1.825, 11.85], [4.77, 1.056, 17.091], [1.534, 6.047, 12.566], [10.009, 3.853, 5.673], [5.543, 4.683, 8.076], [4.38, 6.061, 15.207], [0.326, 4.246, 11.186], [8.491, 7.329, 10.723], [1.809, 1.56, 15.365], [1.669, 9.811, 12.115], [2.164, 1.002, 8.066], [6.516, 6.593, 12.871], [2.068, 5.464, 8.489], [10.148, 2.196, 12.56], [5.108, 2.474, 9.268], [7.814, 3.138, 11.45], [8.352, 6.4, 7.718], [6.032, 5.204, 6.602], [10.206, 9.215, 8.859], [9.323, 3.341, 22.201], [1.817, 10.202, 21.582], [10.162, 1.011, 18.041], [10.039, 7.303, 15.18], [2.244, 7.074, 14.964], [1.236, 9.398, 15.684], [3.259, 8.602, 22.031], [1.981, 2.942, 17.942], [7.401, 0.655, 17.11], [5.807, 9.661, 16.956], [9.901, 8.686, 23.846], [5.679, 3.649, 20.569], [1.848, 1.607, 23.507], [3.028, 1.565, 21.844], [0.405, 0.228, 14.545], [4.851, 5.652, 20.872], [3.298, 1.911, 14.059], [4.077, 3.384, 21.997], [8.634, 1.423, 21.997], [0.564, 0.095, 19.759], [9.763, 1.806, 20.29], [6.758, 4.758, 22.742], [5.882, 10.41, 20.848], [2.163, 5.141, 19.869], [9.714, 7.036, 21.96], [7.16, 7.748, 23.772], [5.885, 6.622, 22.821], [9.448, 6.552, 18.627], [9.828, 10.177, 21.706], [1.452, 3.558, 21.708], [1.928, 8.653, 23.661], [6.918, 1.932, 20.814], [6.684, 9.805, 15.092], [0.574, 6.928, 23.421], [1.671, 6.817, 21.722], [1.936, 1.741, 20.09], [4.981, 7.322, 19.617], [1.018, 4.574, 15.615], [1.84, 5.033, 23.73], [2.376, 8.651, 17.104], [4.021, 9.141, 16.057], [4.786, 0.521, 13.479], [8.342, 1.462, 18.768], [6.791, 6.817, 18.784], [8.667, 5.245, 21.962], [7.485, 3.095, 17.9], [0.892, 3.604, 19.676], [10.088, 4.144, 17.857], [0.73, 6.755, 19.838], [2.971, 5.178, 22.022], [0.459, 3.39, 23.402], [10.466, 8.696, 19.6], [8.33, 8.545, 22.367], [9.843, 1.425, 23.689], [3.44, 1.634, 18.491], [10.17, 5.065, 20.452], [9.105, 9.715, 14.895], [7.327, 10.338, 22.365], [10.462, 5.942, 16.712], [9.864, 5.216, 23.742], [7.84, 10.213, 19.747], [5.344, 8.393, 21.584], [7.442, 7.073, 21.293], [3.106, 8.019, 20.104], [3.889, 6.769, 23.082], [4.255, 0.026, 22.269], [5.461, 2.66, 12.468], [9.613, 1.675, 15.33], [7.837, 5.128, 18.22], [4.458, 1.211, 20.182], [7.455, 4.537, 20.169], [0.635, 10.275, 23.295], [1.332, 7.013, 17.79], [5.679, 3.037, 16.727], [6.17, 7.626, 16.164], [9.881, 6.778, 11.393], [8.047, 8.778, 17.257], [8.423, 6.075, 16.409], [7.825, 0.862, 15.269], [2.697, 5.045, 14.55], [7.562, 7.265, 13.894], [6.699, 2.321, 15.126], [8.311, 8.194, 19.069], [0.865, 7.611, 13.678], [0.228, 9.435, 12.83], [4.195, 6.992, 17.737], [5.524, 9.298, 19.016], [0.551, 2.74, 16.568], [5.093, 7.277, 12.91], [3.943, 8.048, 14.236], [3.901, 3.399, 15.179], [4.79, 3.278, 18.786], [2.236, 10.242, 18.354], [8.203, 7.968, 15.515]]}, "structure_after_r2SCAN": {"cell_angstrom": [10.5, 10.5, 29.0], "elements": "O O Si Si Si O O O Si O O Si O O Si O Si O Si Si O O O O O Si O Si O O O O Si O Si Si O O Si O O O O Si O O O O O O Si O O Si O O O O O O Si O Si O Si Si O O O Si Si O O O O O O O Hf O O Hf O Hf O Hf Hf O Hf O Hf Hf O O Hf O O O Hf O O O O O O Hf O O Hf O O Hf O O Hf O Hf O Hf O Hf Hf Hf O Hf O Hf O O O Hf O O O O O O O O O Hf O O Hf O Sc O O O O Ta Sc O O Sc Sc O O O Sc O Sc O O O Ta", "tags": "1110001110011001101110100001111000000010001001111010111100111110101110002211112111212211122112112221222112211121111121111221221112121211221111121111111111111111111111", "positions_angstrom": [[7.156, 6.732, 11.295], [9.204, 0.882, 10.63], [0.691, 5.832, 11.186], [5.177, 0.056, 6.893], [10.236, 8.836, 7.279], [8.065, 0.122, 8.592], [2.134, 3.269, 12.877], [3.634, 0.671, 10.253], [5.894, 1.128, 12.483], [1.141, 4.42, 7.672], [4.697, 5.555, 5.712], [0.954, 2.93, 11.784], [7.587, 1.08, 12.864], [2.021, 5.082, 5.308], [1.091, 3.98, 6.106], [1.871, 0.693, 12.89], [5.034, 6.4, 16.327], [6.965, 6.523, 6.856], [9.04, 10.032, 9.724], [4.778, 4.068, 9.321], [1.31, 6.223, 9.706], [5.476, 10.496, 8.456], [8.348, 6.821, 9.221], [4.266, 1.364, 6.494], [8.49, 2.088, 6.863], [3.159, 6.142, 5.838], [2.283, 10.496, 5.522], [5.108, 0.942, 9.698], [2.523, 8.654, 12.651], [1.467, 2.16, 10.438], [5.528, 4.576, 10.654], [9.384, 10.019, 6.483], [2.674, 8.983, 6.036], [4.204, 9.258, 6.613], [2.622, 1.268, 6.506], [8.585, 3.684, 6.519], [8.774, 4.814, 7.7], [2.877, 6.382, 7.425], [2.137, 0.879, 9.715], [6.706, 0.15, 6.287], [2.934, 7.616, 5.154], [1.292, 8.655, 6.868], [1.468, 10.076, 10.45], [8.154, 0.487, 7.014], [1.854, 2.555, 5.928], [8.445, 8.946, 10.743], [3.223, 4.519, 9.243], [5.836, 5.081, 16.813], [6.07, 0.597, 10.95], [9.471, 7.399, 7.086], [6.372, 3.905, 11.858], [7.084, 4.106, 5.928], [6.509, 5.006, 13.016], [8.667, 1.858, 11.799], [4.554, 1.099, 16.831], [1.533, 6.055, 12.55], [10.009, 3.853, 5.673], [5.543, 4.683, 8.076], [4.266, 6.042, 14.954], [0.301, 4.272, 11.148], [8.49, 7.334, 10.713], [1.659, 1.567, 15.28], [1.609, 9.828, 12.051], [2.164, 1.002, 8.066], [6.43, 6.62, 12.72], [2.068, 5.464, 8.489], [10.11, 2.222, 12.507], [5.083, 2.479, 9.229], [7.798, 3.183, 11.399], [8.352, 6.4, 7.718], [6.032, 5.204, 6.602], [10.206, 9.215, 8.859], [9.113, 3.389, 21.964], [1.607, 10.249, 21.345], [9.953, 1.054, 17.823], [9.892, 7.358, 15.021], [2.144, 7.106, 14.946], [1.104, 9.379, 15.467], [3.049, 8.65, 21.793], [1.784, 2.992, 17.734], [7.19, 0.702, 16.951], [5.637, 9.706, 16.74], [9.691, 8.733, 23.608], [5.462, 3.69, 20.333], [1.638, 1.654, 23.27], [2.818, 1.613, 21.607], [0.268, 0.265, 14.419], [4.649, 5.707, 20.642], [3.21, 1.883, 14.049], [3.867, 3.431, 21.759], [8.424, 1.47, 21.759], [0.368, 0.131, 19.518], [9.57, 1.859, 20.071], [6.548, 4.806, 22.504], [5.666, 10.452, 20.62], [1.95, 5.189, 19.633], [9.504, 7.083, 21.722], [6.95, 7.796, 23.535], [5.675, 6.67, 22.583], [9.229, 6.611, 18.396], [9.618, 10.224, 21.468], [1.242, 3.605, 21.47], [1.718, 8.701, 23.423], [6.712, 1.982, 20.557], [6.572, 9.844, 14.894], [0.364, 6.976, 23.183], [1.461, 6.865, 21.485], [1.73, 1.782, 19.853], [4.782, 7.369, 19.389], [0.819, 4.616, 15.411], [1.63, 5.08, 23.493], [2.242, 8.616, 16.896], [3.856, 9.195, 15.838], [4.703, 0.546, 13.377], [8.136, 1.52, 18.579], [6.567, 6.857, 18.539], [8.457, 5.293, 21.724], [7.31, 3.142, 17.679], [0.685, 3.648, 19.454], [9.885, 4.196, 17.65], [0.499, 6.795, 19.63], [2.761, 5.226, 21.784], [0.249, 3.438, 23.164], [10.251, 8.738, 19.381], [8.12, 8.592, 22.13], [9.633, 1.473, 23.452], [3.211, 1.647, 18.245], [9.949, 5.107, 20.218], [8.989, 9.771, 14.808], [7.117, 10.386, 22.128], [10.275, 5.987, 16.513], [9.654, 5.264, 23.504], [7.643, 10.254, 19.54], [5.134, 8.441, 21.346], [7.233, 7.151, 21.03], [2.91, 8.07, 19.857], [3.679, 6.816, 22.845], [4.045, 0.074, 22.031], [5.434, 2.691, 12.394], [9.458, 1.746, 15.151], [7.642, 5.172, 18.004], [4.243, 1.245, 19.934], [7.23, 4.593, 19.936], [0.425, 10.323, 23.058], [1.124, 7.042, 17.607], [5.484, 3.071, 16.539], [5.964, 7.665, 15.875], [9.877, 6.799, 11.404], [7.764, 8.817, 17.072], [8.227, 6.143, 16.186], [7.695, 0.916, 15.136], [2.536, 5.048, 14.401], [7.464, 7.387, 13.68], [6.539, 2.344, 14.947], [8.088, 8.239, 18.881], [0.799, 7.678, 13.64], [0.147, 9.466, 12.717], [4.005, 7.028, 17.477], [5.321, 9.341, 18.782], [0.356, 2.811, 16.369], [5.007, 7.295, 12.689], [3.893, 8.015, 14.096], [3.759, 3.428, 15.106], [4.591, 3.311, 18.55], [2.047, 10.26, 18.118], [8.041, 8.03, 15.336]]}, "run_times": ["melt and quench of 2 cells with the learned potential PET-MAD, 64 runs (166 atoms): 2,144 to 5,477 s each on 4 vCPUs (AMD EPYC, Intel Xeon).", "r²SCAN relaxation, 127 runs (166 atoms): 121 to 1,001 s each on 16 vCPUs (AMD EPYC, Intel Xeon).", "HSE06 single point, 4 runs (166 atoms): 422 to 528 s each on 16 vCPUs (AMD EPYC)."]}